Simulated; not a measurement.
{"formula": "Mn6Si2B", "space_group": "P-62m", "property": "magnetic moments under pressure", "method": {"name": "r²SCAN, from cells of slightly less and more volume with the shape and atoms relaxed, at 0 K", "program": "dft", "known_error": "In our tests of r²SCAN on three strongly magnetic metals, the net moment's fall with pressure was within 12% of the measured one in two of them, but three times too small in YFe₂, and in 29 crystals whose d ln m/d ln V was 1 or more, another meta-GGA found no magnetic order in half, and typically differed by a factor of two in the rest."}, "notes": ["r²SCAN can give V, Cr or Mn moments that are too large, or that the real metal lacks, and may then make it far too soft. In one test, on ten metals in which a third or more of the atoms were of those elements and had at least 1 μB, three bulk moduli were 24 to 43% below the measured ones, and the rest within 18%.", "The remaining notes are on the crystal's structure and ground state.", "r²SCAN can give a metal moments that are too large, or that the real one lacks, and can choose the wrong order.", "r²SCAN's large moments on Mn made several metals' volumes over 5% too large in our tests."], "values": {"log_moment_slope_with_log_volume": 0.86, "hydrostatic_bulk_modulus_GPa": 138}, "structure": {"cell": {"a": 6.371, "c": 3.061}, "sites": [["Mn", "3f", 0.2411, 0, 0], ["Mn", "3g", 0.6031, 0, 0.5], ["Si", "2c", "1/3", "2/3", 0], ["B", "1b", 0, 0, 0.5]], "relaxed_in": "r²SCAN", "starting_structure": "a calculated one from the Alexandria database"}, "ground_state": {"method": "r²SCAN", "program": "dft", "energy_above_hull_meV_per_atom": 38, "magnetic_order": "ferromagnetic"}, "notes_on_the_results": {"notes": ["With 2% less and more volume (steps of 0.02 in ln V), and the shape and atoms relaxed, in the same magnetic order, the pressure changes by +2.95 and −2.58 GPa, which is a bulk modulus of 138 GPa. Each 1% of volume changes a by 0.31% and c by 0.38%.", "The integral of the spin density's size, which is 2.21 μB per atom, changes by −1.67% when squeezed and by +1.76% when stretched, so d ln m/d ln V is 0.86. The net moment changes by −0.253 and +0.278 μB per formula unit."]}, "run_times": {"this_property": ["r²SCAN relaxation in a fixed cell, 5 runs (9 atoms, 1,024 k-points, spin-polarised): from 17 s (1 step) to 26 s (3 steps) on 16 vCPUs (AMD EPYC), summing to 1.9 min."]}}